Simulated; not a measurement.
{"formula": "Nb4GaC2Sb", "space_group": "P-6m2", "property": "Bader charges", "method": {"name": "r²SCAN, with Bader's analysis of the density", "program": "our DFT code", "known_error": "In our tests on over 100 crystals, our DFT code's and VASP's mean charges of an element differed by 0.01 e in the median, and by about 0.3 e at most, in perchlorates, where our DFT code's match a calculation with all the electrons."}, "notes": ["A Bader charge is not an oxidation state: in a salt it's usually smaller, and in an alloy it also counts how the atoms share the space.", "Our own script averages the atoms' charges, and gives any maximum of the density on a bond between two like atoms of a non-metal or metalloid to those atoms.", "Electrons between the atoms, as in an electride, count as an atom's unless the density has a maximum there.", "The values leave out spin–orbit coupling."], "values": {"mean_charges_e": {"Nb": 1.32, "Ga": -0.73, "C": -1.88, "Sb": -0.78}, "mean_basin_volumes_Å3": {"Nb": 13.6, "Ga": 20.2, "C": 11.7, "Sb": 23.6}}, "structure": {"cell": {"a": 3.258, "c": 13.213}, "sites": [["Nb", "2g", 0, 0, 0.3336], ["Nb", "2h", "1/3", "2/3", 0.1589], ["Ga", "1a", 0, 0, 0], ["C", "2i", "2/3", "1/3", 0.246], ["Sb", "1d", "1/3", "2/3", 0.5]], "relaxed_in": "r²SCAN", "starting_structure": "a calculated one from the Open Quantum Materials Database"}, "ground_state": {"method": "r²SCAN", "program": "our DFT code", "energy_above_hull_meV_per_atom": 53, "magnetic_order": "none"}, "run_times": {"this_property": ["Our DFT code, r²SCAN single point with Bader charges (8 atoms, 900 k-points): 28 s on 4 vCPUs (AMD EPYC)."]}}